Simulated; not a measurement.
{"formula": "Ba2CuSi2O7", "space_group": "C2/c", "property": "electric field gradients and quadrupole couplings", "method": {"name": "r²SCAN", "program": "dft", "known_error": "In our tests on 74 crystals, none a known magnet or with a U, 83 quadrupole couplings lay typically 10% from the measured ones, but small ones can be far off, and in four salts with nearly degenerate d orbitals Fe's Mössbauer splittings were mostly 1.6 to 3 times too large."}, "notes": ["The gradients are for atoms at rest. Vzz is the tensor's principal value of largest size. A coupling is the size of eQVzz/h, for the isotope's tabulated quadrupole moment Q (Stone, IAEA, INDC(NDS)-0833, 2021). A site's number counts its element's sites in the structure's order.", "The gradients are those of the magnetic state, whose order, uneven filling of the orbitals or slight distortion can give a site a gradient or an asymmetry that the structure's symmetry forbids. Where it makes a site's atoms differ, the largest is given. An NQR line leaves out the hyperfine field of that order, which would split it.", "The remaining notes are on the crystal's structure and ground state.", "A real form can lie above another if it is made at high pressure or temperature. DFT can also misrank two forms, as r²SCAN puts rutile above anatase, and hcp Co above bcc.", "r²SCAN can choose the wrong magnetic order, or give one to a crystal that really has none."], "caution": "Some of these results are doubtful; see the notes after them.", "structure": {"cell": {"a": 8.64, "b": 10.428, "c": 8.48, "beta": 109.4}, "sites": [["Ba", "8f", 0.23, 0.0433, 0.4692], ["Cu", "4e", 0, 0.7419, 0.25], ["Si", "8f", 0.1155, 0.2679, 0.1421], ["O", "4e", 0, 0.3258, 0.25], ["O", "8f", 0.0494, 0.3432, 0.9648], ["O", "8f", 0.1006, 0.1147, 0.1317], ["O", "8f", 0.2026, 0.1807, 0.7486]], "relaxed_in": "r²SCAN", "starting_structure": "a calculated one from the Materials Project"}, "values": {"sites": {"Ba": {"Vzz_1e21_V_per_m2": 7.78, "asymmetry": 0.37, "isotope": "137Ba", "quadrupole_coupling_size_MHz": 44.4, "highest_NQR_line_MHz": 22.7}, "Cu": {"Vzz_1e21_V_per_m2": -17.8, "asymmetry": 0.19, "Vzz_axis": "along b", "isotope": "63Cu", "quadrupole_coupling_size_MHz": 94.8, "highest_NQR_line_MHz": 47.7}, "Si": {"Vzz_1e21_V_per_m2": 3.55, "asymmetry": 0.48}, "O1": {"Vzz_1e21_V_per_m2": 6.65, "asymmetry": 0.21, "isotope": "17O", "quadrupole_coupling_size_MHz": 4.12, "highest_NQR_line_MHz": 1.22}, "O2": {"Vzz_1e21_V_per_m2": -4.89, "asymmetry": 0.9, "isotope": "17O", "quadrupole_coupling_size_MHz": 3.03, "highest_NQR_line_MHz": 0.814}, "O3": {"Vzz_1e21_V_per_m2": 3.9, "asymmetry": 0.19, "isotope": "17O", "quadrupole_coupling_size_MHz": 2.41, "highest_NQR_line_MHz": 0.719}, "O4": {"Vzz_1e21_V_per_m2": 4.42, "asymmetry": 0.85, "isotope": "17O", "quadrupole_coupling_size_MHz": 2.73, "highest_NQR_line_MHz": 0.74}}}, "ground_state": {"method": "r²SCAN", "program": "dft", "energy_above_hull_meV_per_atom": 34, "magnetic_order": "antiferromagnetic"}, "notes_on_the_results": {"notes": ["By Löwdin's projections, Cu's d orbitals hold 9.27 electrons, and dxy + dx²−y² − (dxz + dyz)/2 − dz² is −0.65, with z along the axis of Vzz. These counts move charge from anions to cations, so they compare only between sites with like neighbours, and to about 0.03 electron. A positive imbalance makes Vzz more positive, but uneven p orbitals, which aren't counted, often outweigh it.", "Where the asymmetry is near 1, Vzz's sign and axis say little.", "The remaining notes are on the crystal's structure and ground state.", "Another structure of this formula, a measured one (COD 9014399) in space group P-42_1m, lies 10 meV per atom below the crystal.", "Without a U, the gap in r²SCAN of a compound with moments on an open d shell can be several times too narrow."]}, "run_times": {"this_property": ["r²SCAN single point with electric field gradients (24 atoms, 120 k-points, spin-polarised): 54 s on 16 vCPUs (AMD EPYC).", "r²SCAN single point (24 atoms, 120 k-points, spin-polarised): 82 s on 16 vCPUs (AMD EPYC).", "Together these used 36 vCPU-minutes."]}}